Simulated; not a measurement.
{"material": "amorphous Sc₀.₇Nb₀.₃O₁.₈ on Si", "family": "amorphous insulators on silicon, germanium and other cubic channels", "design": {"channel": "Si", "host": "Sc", "guest": "Nb", "share": 0.3, "nitrogen": 0}, "what": "one periodic stack of amorphous Sc₀.₇Nb₀.₃O₁.₈ and Si(001), with two interfaces", "formula": "Nb12Sc28O88Si88", "method": "A stack is periodic, with two abrupt interfaces on Si(001), and has no native oxide, interlayer, hydrogen or fixed charge. The insulator has just enough extra anions to take the electrons of the faces' cut bonds. The insulator was melted and quenched between the faces by the learned potential PET-MAD, with every mass set to 25 u, under restraints that keep the channel whole, its back bonds free of anions, the anions apart and the film unpolarised. Then r²SCAN relaxed it for up to about eight steps at one k-point, with the channel's inner planes held, and lined up the two sides by the potentials at their atoms. The insulator's edges are medians over 6 cells of the glass alone, which PET-MAD quenched and r²SCAN relaxed. They are from PBE0 with 1/ε∞ of exact exchange, in one snapshot of PET-MAD's zero-point and 300 K vibrations. The channel's edges are HSE06's at r²SCAN's lattice, with the valence edge raised as spin–orbit coupling raises r²SCAN's. The code is our DFT code, but for the channel's lattice and spin–orbit shift and the glass's ε∞, which are VASP's.", "check_against_measurements": {"summary": "This method failed its check, against internal photoemission from one group on 12 channels and photoemission from seven groups on silicon. Between channels, a change in the insulator's conduction edge over the channel's valence edge was 0.68 eV off (root mean square), where 0.5 was allowed and predicting no change gives 0.70. A change of insulator was 0.69 eV off for electrons, against 0.64, and 0.87 for holes, against 0.92. Without silica, both were about twice as far off as predicting no change. Against internal photoemission, the conduction edges of insulators other than silica lay 0.5 eV too low on silicon, on average, and 0.5 eV too high on germanium. Barriers for holes were 0.7 eV too high on average, and Al₂O₃'s and HfO₂'s on silicon 0.9 to 2.3 eV too high. Nine of the alloy channels weren't compared, SiGe among them. The channel's gap, which the barrier for electrons subtracts, is unchecked, as are the density, the permittivity and the bonds.", "properties": {}}, "caveats": ["The potential feels no long-range field, and it sets where the ions near the interface end up, and so the interface's dipole. Melting eight pairs again in r²SCAN moved their mean barriers by up to 0.7 eV, and the standard errors leave that out.", "A stack has a gap if r²SCAN gives it over 0.3 eV at its one k-point. The others are averaged in, and the mean is unsound if they are the majority.", "By our own rule, a cell is partly crystallised if its cations' strongest Bragg peak is over half a perfect crystal's. Glassy ones have 0.15 to 0.4 of it, and some lie between.", "The hybrid's gaps of these glasses can miss those of real films by about 2 eV either way. Silica's is 9.9 eV against a measured 8.9 (Afanas'ev and Stesmans, 2000)."], "against_photoemission": "This very pair wasn't compared. In the check's Sc₂O₃ on Si, the insulator's conduction edge over the channel's valence edge is 0.33 eV below one group's measured value, and the barrier for holes is 0.51 eV above what follows from that group's gap of the insulator. This design may miss by another amount.", "this_stack": {"electron_barrier_ev": 0.505, "hole_barrier_ev": 3.826, "r2scan_gap_at_one_k_point_ev": 0.127}, "mean_of_all_stacks": {"electron_barrier_ev": 0.519, "hole_barrier_ev": 3.813, "percent_with_a_gap": 80.0}, "partly_crystallised": false, "strongest_bragg_peak_of_the_cations": 0.23, "mean_atom_of_the_channel_faces": {"bonds_to_insulator_anions": 2.0, "bonds_to_insulator_cations": 0.0, "bonds_along_the_face": 0.0, "share_with_under_four_bonds": 0.0}, "largest_force_left_ev_angstrom": 0.051, "quench_ps": 13.8, "structure_from_learned_potential": {"lattice_angstrom": [[10.88, 0.0, 0.0], [0.0, 10.88, 0.0], [0.0, 0.0, 31.373]], "sites_fractional": [["Si", 0.0142, 0.0362, 0.4335], ["Si", 0.236, 0.2229, 0.4338], ["Si", 0.9784, 0.4674, 0.4335], ["Si", 0.2681, 0.7762, 0.4382], ["Si", 0.4742, 0.9849, 0.4364], ["Si", 0.7574, 0.2774, 0.4348], ["Si", 0.5261, 0.5224, 0.4421], ["Si", 0.7512, 0.7156, 0.4407], ["Si", 0.1278, 0.3686, 0.3915], ["Si", 0.3717, 0.1166, 0.3879], ["Si", 0.1223, 0.8788, 0.3933], ["Si", 0.3777, 0.6277, 0.3966], ["Si", 0.6187, 0.3828, 0.3913], ["Si", 0.868, 0.1337, 0.3907], ["Si", 0.6328, 0.8721, 0.3987], ["Si", 0.8768, 0.6154, 0.39], ["Si", 0.9996, 0.2511, 0.3466], ["Si", 0.2448, 0.996, 0.3458], ["Si", 0.9999, 0.75, 0.3487], ["Si", 0.2531, 0.502, 0.3501], ["Si", 0.4984, 0.25, 0.3479], ["Si", 0.7477, 0.9974, 0.3497], ["Si", 0.5044, 0.7509, 0.3508], ["Si", 0.7472, 0.4992, 0.3463], ["Si", 0.125, 0.125, 0.3034], ["Si", 0.375, 0.375, 0.3034], ["Si", 0.125, 0.625, 0.3034], ["Si", 0.375, 0.875, 0.3034], ["Si", 0.625, 0.125, 0.3034], ["Si", 0.875, 0.375, 0.3034], ["Si", 0.625, 0.625, 0.3034], ["Si", 0.875, 0.875, 0.3034], ["Si", 0.0, 0.0, 0.2601], ["Si", 0.25, 0.25, 0.2601], ["Si", 0.0, 0.5, 0.2601], ["Si", 0.25, 0.75, 0.2601], ["Si", 0.5, 0.0, 0.2601], ["Si", 0.75, 0.25, 0.2601], ["Si", 0.5, 0.5, 0.2601], ["Si", 0.75, 0.75, 0.2601], ["Si", 0.125, 0.375, 0.2167], ["Si", 0.375, 0.125, 0.2167], ["Si", 0.125, 0.875, 0.2167], ["Si", 0.375, 0.625, 0.2167], ["Si", 0.625, 0.375, 0.2167], ["Si", 0.875, 0.125, 0.2167], ["Si", 0.625, 0.875, 0.2167], ["Si", 0.875, 0.625, 0.2167], ["Si", 0.0, 0.25, 0.1734], ["Si", 0.25, 0.0, 0.1734], ["Si", 0.0, 0.75, 0.1734], ["Si", 0.25, 0.5, 0.1734], ["Si", 0.5, 0.25, 0.1734], ["Si", 0.75, 0.0, 0.1734], ["Si", 0.5, 0.75, 0.1734], ["Si", 0.75, 0.5, 0.1734], ["Si", 0.125, 0.125, 0.13], ["Si", 0.375, 0.375, 0.13], ["Si", 0.125, 0.625, 0.13], ["Si", 0.375, 0.875, 0.13], ["Si", 0.625, 0.125, 0.13], ["Si", 0.875, 0.375, 0.13], ["Si", 0.625, 0.625, 0.13], ["Si", 0.875, 0.875, 0.13], ["Si", 0.0011, 0.9972, 0.0849], ["Si", 0.2538, 0.2466, 0.0839], ["Si", 0.0055, 0.4953, 0.0864], ["Si", 0.2435, 0.7541, 0.0873], ["Si", 0.5026, 0.9988, 0.085], ["Si", 0.7504, 0.2474, 0.0894], ["Si", 0.4984, 0.5006, 0.087], ["Si", 0.7495, 0.7502, 0.0848], ["Si", 0.1316, 0.3737, 0.0397], ["Si", 0.3842, 0.125, 0.0389], ["Si", 0.1227, 0.8718, 0.0387], ["Si", 0.366, 0.6252, 0.0467], ["Si", 0.6232, 0.367, 0.0472], ["Si", 0.8651, 0.1194, 0.0451], ["Si", 0.624, 0.8729, 0.0393], ["Si", 0.8752, 0.6172, 0.0442], ["Si", 0.9699, 0.2662, 0.0059], ["Si", 0.2783, 0.9753, 0.998], ["Si", 0.0148, 0.7148, 0.9979], ["Si", 0.2398, 0.5235, 0.9963], ["Si", 0.5336, 0.2383, 0.996], ["Si", 0.7299, 0.0192, 0.9953], ["Si", 0.4711, 0.7584, 0.0019], ["Si", 0.7613, 0.4696, 0.0043], ["Sc", 0.0485, 0.9838, 0.6599], ["O", 0.1238, 0.5332, 0.7408], ["Nb", 0.2339, 0.2133, 0.5843], ["O", 0.5631, 0.326, 0.7886], ["O", 0.9377, 0.4363, 0.9034], ["O", 0.7975, 0.8857, 0.5611], ["O", 0.8107, 0.3263, 0.6059], ["O", 0.6065, 0.0988, 0.8411], ["O", 0.3056, 0.9603, 0.7881], ["Sc", 0.4237, 0.7795, 0.907], ["O", 0.5001, 0.6793, 0.9597], ["O", 0.3066, 0.4058, 0.7903], ["O", 0.8856, 0.4679, 0.7179], ["Nb", 0.2776, 0.3077, 0.8357], ["O", 0.1511, 0.067, 0.7159], ["O", 0.2002, 0.7254, 0.4797], ["Nb", 0.0915, 0.1013, 0.9205], ["Sc", 0.041, 0.6824, 0.5058], ["Sc", 0.9184, 0.5174, 0.6108], ["O", 0.8931, 0.8713, 0.6598], ["O", 0.5648, 0.31, 0.5546], ["Nb", 0.5362, 0.9895, 0.6688], ["O", 0.1525, 0.1397, 0.6319], ["O", 0.8265, 0.9165, 0.8424], ["O", 0.0359, 0.9502, 0.9017], ["O", 0.0305, 0.528, 0.4759], ["Sc", 0.4988, 0.2149, 0.605], ["O", 0.0467, 0.8598, 0.5349], ["O", 0.0105, 0.5953, 0.663], ["Sc", 0.8738, 0.8659, 0.9087], ["O", 0.668, 0.7186, 0.698], ["O", 0.7265, 0.2947, 0.8574], ["O", 0.1258, 0.1276, 0.4498], ["O", 0.8748, 0.1554, 0.7878], ["Sc", 0.5505, 0.5139, 0.5508], ["O", 0.3005, 0.6103, 0.6845], ["O", 0.2228, 0.361, 0.6881], ["Sc", 0.1451, 0.698, 0.695], ["O", 0.9438, 0.1701, 0.879], ["O", 0.4118, 0.1806, 0.7281], ["Nb", 0.9537, 0.2148, 0.6032], ["O", 0.793, 0.9644, 0.9528], ["O", 0.7849, 0.7088, 0.8866], ["O", 0.7072, 0.2928, 0.7229], ["Sc", 0.2653, 0.188, 0.6866], ["Sc", 0.4803, 0.2389, 0.4972], ["O", 0.8719, 0.3723, 0.9905], ["O", 0.5426, 0.2999, 0.6622], ["O", 0.7072, 0.5218, 0.9591], ["O", 0.3745, 0.8782, 0.4506], ["O", 0.4936, 0.4601, 0.4884], ["Sc", 0.3243, 0.5763, 0.7548], ["Sc", 0.7231, 0.2274, 0.6629], ["Nb", 0.5643, 0.2696, 0.8449], ["Sc", 0.6368, 0.7578, 0.851], ["O", 0.6034, 0.6875, 0.5639], ["Sc", 0.4398, 0.9825, 0.8351], ["O", 0.3272, 0.3305, 0.6113], ["O", 0.7805, 0.6319, 0.6258], ["O", 0.6606, 0.0631, 0.697], ["Nb", 0.9142, 0.8127, 0.796], ["O", 0.9332, 0.0053, 0.4768], ["O", 0.2231, 0.0397, 0.9549], ["Nb", 0.5937, 0.7695, 0.7526], ["O", 0.5086, 0.0717, 0.4761], ["O", 0.369, 0.1507, 0.556], ["O", 0.8658, 0.1642, 0.5507], ["Nb", 0.9294, 0.9728, 0.5366], ["O", 0.0385, 0.9354, 0.7925], ["O", 0.6845, 0.2537, 0.4801], ["O", 0.3876, 0.1718, 0.8367], ["O", 0.4933, 0.6492, 0.768], ["Nb", 0.528, 0.3054, 0.7287], ["Sc", 0.0998, 0.5437, 0.8076], ["Sc", 0.7956, 0.1067, 0.8418], ["O", 0.3149, 0.27, 0.474], ["O", 0.5147, 0.6416, 0.8785], ["Sc", 0.8542, 0.3294, 0.7616], ["O", 0.9818, 0.0231, 0.5954], ["Sc", 0.846, 0.5835, 0.9242], ["O", 0.1738, 0.8635, 0.6708], ["O", 0.5477, 0.8856, 0.8831], ["O", 0.6448, 0.1089, 0.6174], ["Sc", 0.8513, 0.7026, 0.685], ["O", 0.6349, 0.6244, 0.4536], ["O", 0.011, 0.1838, 0.9645], ["O", 0.2501, 0.6367, 0.8124], ["O", 0.5097, 0.3284, 0.9569], ["O", 0.1393, 0.2237, 0.8114], ["O", 0.8721, 0.3679, 0.4495], ["O", 0.4007, 0.0858, 0.6478], ["O", 0.126, 0.6192, 0.986], ["Sc", 0.284, 0.9229, 0.7278], ["O", 0.8343, 0.7304, 0.4852], ["Sc", 0.6035, 0.6808, 0.6285], ["O", 0.9414, 0.7594, 0.7391], ["Sc", 0.7462, 0.3119, 0.5384], ["O", 0.0129, 0.2768, 0.7308], ["O", 0.8858, 0.1325, 0.6537], ["Sc", 0.7792, 0.68, 0.5465], ["O", 0.9476, 0.4077, 0.8135], ["O", 0.4703, 0.8828, 0.7112], ["O", 0.0883, 0.2594, 0.5589], ["O", 0.7391, 0.7373, 0.7877], ["O", 0.7329, 0.4938, 0.5419], ["Nb", 0.046, 0.4229, 0.6988], ["Sc", 0.4827, 0.4938, 0.9275], ["O", 0.375, 0.8662, 0.9799], ["Sc", 0.3771, 0.4657, 0.6595], ["O", 0.1683, 0.2301, 0.8913], ["Sc", 0.7841, 0.9668, 0.6211], ["O", 0.316, 0.4999, 0.9534], ["O", 0.2295, 0.7634, 0.7475], ["O", 0.9565, 0.617, 0.5606], ["O", 0.3103, 0.8637, 0.865], ["O", 0.4542, 0.4551, 0.7196], ["O", 0.9416, 0.7305, 0.952], ["O", 0.4451, 0.3763, 0.8723], ["O", 0.5534, 0.8797, 0.7968], ["O", 0.0127, 0.7055, 0.8257], ["Nb", 0.004, 0.3325, 0.8648], ["O", 0.153, 0.4344, 0.8577], ["Sc", 0.2078, 0.8189, 0.8145], ["Sc", 0.0535, 0.1171, 0.7712], ["O", 0.6122, 0.8748, 0.6327], ["O", 0.6295, 0.1268, 0.9829], ["O", 0.0166, 0.3632, 0.6374], ["O", 0.4951, 0.5355, 0.6161]]}, "structure_after_r2scan": {"lattice_angstrom": [[10.88, 0.0, 0.0], [0.0, 10.88, 0.0], [0.0, 0.0, 31.373]], "sites_fractional": [["Si", 0.0198, 0.0392, 0.4306], ["Si", 0.2409, 0.224, 0.4321], ["Si", 0.98, 0.4692, 0.4321], ["Si", 0.2761, 0.777, 0.4368], ["Si", 0.4784, 0.9862, 0.4337], ["Si", 0.7642, 0.2781, 0.4319], ["Si", 0.5313, 0.5258, 0.4408], ["Si", 0.7531, 0.7199, 0.4376], ["Si", 0.1307, 0.3705, 0.3915], ["Si", 0.3737, 0.1166, 0.3866], ["Si", 0.1245, 0.8772, 0.3935], ["Si", 0.3814, 0.6279, 0.3958], ["Si", 0.621, 0.3833, 0.3909], ["Si", 0.8725, 0.1348, 0.3887], ["Si", 0.636, 0.8742, 0.3974], ["Si", 0.8777, 0.6154, 0.3889], ["Si", 0.003, 0.2542, 0.3459], ["Si", 0.2451, 0.9959, 0.3454], ["Si", 0.0012, 0.7505, 0.3482], ["Si", 0.2546, 0.5032, 0.3495], ["Si", 0.4995, 0.2508, 0.3473], ["Si", 0.7496, 0.9987, 0.3486], ["Si", 0.5064, 0.7517, 0.35], ["Si", 0.7479, 0.4996, 0.3454], ["Si", 0.125, 0.125, 0.3034], ["Si", 0.375, 0.375, 0.3034], ["Si", 0.125, 0.625, 0.3034], ["Si", 0.375, 0.875, 0.3034], ["Si", 0.625, 0.125, 0.3034], ["Si", 0.875, 0.375, 0.3034], ["Si", 0.625, 0.625, 0.3034], ["Si", 0.875, 0.875, 0.3034], ["Si", 0.0, 0.0, 0.2601], ["Si", 0.25, 0.25, 0.2601], ["Si", 0.0, 0.5, 0.2601], ["Si", 0.25, 0.75, 0.2601], ["Si", 0.5, 0.0, 0.2601], ["Si", 0.75, 0.25, 0.2601], ["Si", 0.5, 0.5, 0.2601], ["Si", 0.75, 0.75, 0.2601], ["Si", 0.125, 0.375, 0.2167], ["Si", 0.375, 0.125, 0.2167], ["Si", 0.125, 0.875, 0.2167], ["Si", 0.375, 0.625, 0.2167], ["Si", 0.625, 0.375, 0.2167], ["Si", 0.875, 0.125, 0.2167], ["Si", 0.625, 0.875, 0.2167], ["Si", 0.875, 0.625, 0.2167], ["Si", 0.0, 0.25, 0.1734], ["Si", 0.25, 0.0, 0.1734], ["Si", 0.0, 0.75, 0.1734], ["Si", 0.25, 0.5, 0.1734], ["Si", 0.5, 0.25, 0.1734], ["Si", 0.75, 0.0, 0.1734], ["Si", 0.5, 0.75, 0.1734], ["Si", 0.75, 0.5, 0.1734], ["Si", 0.125, 0.125, 0.13], ["Si", 0.375, 0.375, 0.13], ["Si", 0.125, 0.625, 0.13], ["Si", 0.375, 0.875, 0.13], ["Si", 0.625, 0.125, 0.13], ["Si", 0.875, 0.375, 0.13], ["Si", 0.625, 0.625, 0.13], ["Si", 0.875, 0.875, 0.13], ["Si", 0.0001, 0.9985, 0.085], ["Si", 0.2523, 0.2483, 0.0838], ["Si", 0.004, 0.497, 0.0858], ["Si", 0.2432, 0.7546, 0.0871], ["Si", 0.5018, 0.0, 0.085], ["Si", 0.7499, 0.2486, 0.0891], ["Si", 0.4973, 0.5019, 0.0871], ["Si", 0.7491, 0.7508, 0.0845], ["Si", 0.1312, 0.3767, 0.039], ["Si", 0.3828, 0.127, 0.0388], ["Si", 0.1225, 0.8745, 0.0383], ["Si", 0.3659, 0.6265, 0.0461], ["Si", 0.6224, 0.3701, 0.047], ["Si", 0.8658, 0.1212, 0.0446], ["Si", 0.6238, 0.8749, 0.0389], ["Si", 0.874, 0.6187, 0.0427], ["Si", 0.9695, 0.2691, 0.0056], ["Si", 0.2784, 0.9775, 0.9977], ["Si", 0.0174, 0.7179, 0.9979], ["Si", 0.2398, 0.5274, 0.9956], ["Si", 0.5323, 0.2398, 0.9968], ["Si", 0.7285, 0.0233, 0.9957], ["Si", 0.4703, 0.7611, 0.0018], ["Si", 0.7606, 0.469, 0.003], ["Sc", 0.0725, 0.9819, 0.6548], ["O", 0.1521, 0.5409, 0.7364], ["Nb", 0.2532, 0.2195, 0.5776], ["O", 0.5708, 0.2845, 0.7833], ["O", 0.943, 0.4524, 0.9006], ["O", 0.8102, 0.8904, 0.559], ["O", 0.8301, 0.3334, 0.6005], ["O", 0.6211, 0.0979, 0.8465], ["O", 0.3155, 0.9713, 0.7868], ["Sc", 0.4243, 0.7773, 0.9064], ["O", 0.5019, 0.6824, 0.9593], ["O", 0.3179, 0.4029, 0.7905], ["O", 0.9114, 0.4903, 0.7161], ["Nb", 0.286, 0.3041, 0.8361], ["O", 0.163, 0.0723, 0.7101], ["O", 0.2171, 0.7213, 0.4796], ["Nb", 0.098, 0.1113, 0.9199], ["Sc", 0.0525, 0.6901, 0.5013], ["Sc", 0.9424, 0.5294, 0.6076], ["O", 0.917, 0.8744, 0.6573], ["O", 0.5884, 0.3154, 0.5516], ["Nb", 0.5518, 0.0058, 0.6674], ["O", 0.1695, 0.1434, 0.6245], ["O", 0.8415, 0.928, 0.8413], ["O", 0.0361, 0.9633, 0.9022], ["O", 0.0328, 0.5336, 0.474], ["Sc", 0.5194, 0.2133, 0.5989], ["O", 0.0573, 0.8696, 0.5294], ["O", 0.0433, 0.604, 0.6593], ["Sc", 0.8752, 0.8746, 0.9095], ["O", 0.6931, 0.7231, 0.6983], ["O", 0.7368, 0.305, 0.8498], ["O", 0.1303, 0.129, 0.4488], ["O", 0.8864, 0.1672, 0.7836], ["Sc", 0.5685, 0.5188, 0.5488], ["O", 0.3447, 0.6073, 0.6844], ["O", 0.2397, 0.3643, 0.6839], ["Sc", 0.1911, 0.7017, 0.6887], ["O", 0.9539, 0.1855, 0.8759], ["O", 0.4235, 0.1532, 0.7176], ["Nb", 0.9721, 0.2201, 0.5985], ["O", 0.791, 0.9719, 0.9523], ["O", 0.7895, 0.716, 0.8864], ["O", 0.7268, 0.3188, 0.7161], ["Sc", 0.2776, 0.1903, 0.679], ["Sc", 0.4913, 0.2426, 0.4935], ["O", 0.8699, 0.3714, 0.9883], ["O", 0.5561, 0.3032, 0.6553], ["O", 0.7048, 0.5193, 0.9571], ["O", 0.3795, 0.881, 0.4496], ["O", 0.5017, 0.4646, 0.4879], ["Sc", 0.3496, 0.5603, 0.7527], ["Sc", 0.7435, 0.2465, 0.6562], ["Nb", 0.5744, 0.2654, 0.8436], ["Sc", 0.6378, 0.7543, 0.8507], ["O", 0.6223, 0.6938, 0.564], ["Sc", 0.4485, 0.9806, 0.8358], ["O", 0.3461, 0.3299, 0.608], ["O", 0.8017, 0.6313, 0.6263], ["O", 0.6565, 0.1047, 0.6988], ["Nb", 0.9265, 0.822, 0.7965], ["O", 0.9337, 0.0103, 0.4731], ["O", 0.2264, 0.0452, 0.9542], ["Nb", 0.6087, 0.7695, 0.751], ["O", 0.516, 0.0753, 0.4726], ["O", 0.39, 0.1592, 0.5496], ["O", 0.8869, 0.1731, 0.5456], ["Nb", 0.9381, 0.9796, 0.5324], ["O", 0.0494, 0.9453, 0.79], ["O", 0.6921, 0.2507, 0.4773], ["O", 0.3967, 0.1692, 0.8373], ["O", 0.5186, 0.6379, 0.7625], ["Nb", 0.5513, 0.276, 0.724], ["Sc", 0.1187, 0.5502, 0.8031], ["Sc", 0.812, 0.1169, 0.8392], ["O", 0.3224, 0.2728, 0.4718], ["O", 0.5166, 0.6405, 0.8781], ["Sc", 0.8705, 0.3439, 0.7574], ["O", 0.9953, 0.0292, 0.5911], ["Sc", 0.8469, 0.5929, 0.9259], ["O", 0.2042, 0.8691, 0.6638], ["O", 0.5509, 0.8821, 0.8831], ["O", 0.6654, 0.1108, 0.6169], ["Sc", 0.8769, 0.702, 0.6855], ["O", 0.6387, 0.6291, 0.453], ["O", 0.0136, 0.1924, 0.9626], ["O", 0.2705, 0.6403, 0.8061], ["O", 0.5067, 0.3281, 0.9568], ["O", 0.1516, 0.2247, 0.8084], ["O", 0.8749, 0.3697, 0.4504], ["O", 0.4187, 0.0815, 0.6384], ["O", 0.1265, 0.6225, 0.9833], ["Sc", 0.3077, 0.9404, 0.7265], ["O", 0.8391, 0.7403, 0.4814], ["Sc", 0.6263, 0.6858, 0.6281], ["O", 0.9436, 0.7738, 0.7397], ["Sc", 0.7671, 0.3221, 0.5311], ["O", 0.0265, 0.2883, 0.7269], ["O", 0.9, 0.1407, 0.649], ["Sc", 0.7931, 0.6886, 0.5422], ["O", 0.9612, 0.4196, 0.8099], ["O", 0.4954, 0.8912, 0.7098], ["O", 0.1064, 0.2782, 0.5564], ["O", 0.7496, 0.7454, 0.7886], ["O", 0.7486, 0.503, 0.5372], ["Nb", 0.0677, 0.4329, 0.6948], ["Sc", 0.4879, 0.495, 0.9293], ["O", 0.3737, 0.8677, 0.979], ["Sc", 0.4118, 0.4563, 0.6574], ["O", 0.1771, 0.2409, 0.8896], ["Sc", 0.8053, 0.9696, 0.619], ["O", 0.3175, 0.5034, 0.9525], ["O", 0.2458, 0.7793, 0.7425], ["O", 0.9709, 0.631, 0.5576], ["O", 0.3168, 0.8625, 0.862], ["O", 0.4679, 0.4224, 0.7197], ["O", 0.9433, 0.7407, 0.9521], ["O", 0.4591, 0.3744, 0.8704], ["O", 0.5522, 0.8703, 0.7969], ["O", 0.0342, 0.7129, 0.8222], ["Nb", 0.0125, 0.3494, 0.8628], ["O", 0.1636, 0.4426, 0.8549], ["Sc", 0.2203, 0.8222, 0.8093], ["Sc", 0.0641, 0.1245, 0.7667], ["O", 0.6375, 0.8834, 0.636], ["O", 0.6282, 0.1298, 0.9824], ["O", 0.0304, 0.3701, 0.6354], ["O", 0.5211, 0.5379, 0.6146]]}, "definitions": "The barrier for holes is the channel's valence edge less the insulator's, and that for electrons is the insulator's conduction edge less the channel's. By our own rule, the glass's valence edge passes over one filled level for every 20 anions, which in oxides usually puts it 0.2 to 0.7 eV under the highest, and with nitrogen can put it further. Its conduction edge passes over up to as many empty levels that are spread over fewer than ten atoms.", "run_times": ["r²SCAN and HSE06 on the channel's crystal in our DFT code (8 atoms): 26 s on 16 vCPUs (Intel Xeon).", "melt, quench and vibrations of the glass with PET-MAD, 6 runs (101 atoms): 1,791 to 2,035 s each on 4 vCPUs (AMD EPYC).", "r²SCAN relaxation of the glass in our DFT code, 6 runs (101 atoms): 154 to 974 s each on 16 vCPUs (AMD EPYC, Intel Xeon).", "levels of the glass in our DFT code, once with HSE06 and twice with dielectric-dependent PBE0, 6 runs (101 atoms): 238 to 1,320 s each on 16 vCPUs (AMD EPYC, Intel Xeon).", "melt and quench of the insulator on the channel with PET-MAD, 10 runs (216 atoms): 394 to 1,164 s each on 16 vCPUs (AMD EPYC, Intel Xeon).", "r²SCAN relaxation of the stack in our DFT code, 10 runs (216 atoms): 135 to 239 s each on 16 vCPUs (AMD EPYC, Intel Xeon)."]}